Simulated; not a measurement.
{"formula": "MgPtSi", "space_group": "Pnma", "property": "thermal expansion", "method": {"name": "the quasi-harmonic approximation to first order (Grüneisen's relation), by finite displacements in r²SCAN", "program": "The DFT code for the forces and stresses, with our own scripts for the phonons and their sums", "known_error": "In our test of r²SCAN on 24 metals, mostly elements, the mean coefficient near 300 K was typically 10% from the measured one, and nine in ten were within 27%, while along an axis r²SCAN and PBEsol differed by up to 7 × 10⁻⁶/K in seven metals, and by 17 in a layered one."}, "notes": ["The phonons are frozen waves at 2 special wavevectors, in supercells of up to 24 atoms, with the crystal pulled and pushed by up to 0.8%.", "The modes and the stiffness are kept as at 0 K, so above 300 K a real crystal's coefficient usually rises further than these do.", "The full quasi-harmonic approximation, which lets the crystal soften as it swells, is no surer than the first order. Here the full approximation takes each frequency as a straight line in the strain. In our test on seven cubic crystals, a fifth to a third of its rise over the first-order value came from that simplification.", "In our test, a finer set of wavevectors typically moved the Grüneisen parameter of a group of modes by under 0.1, but by up to 0.4, and its mean frequency by up to 6%.", "The listed modes are at the volume of 0 K, and their Grüneisen parameters are for pressure from all sides. A single mode's is less sure than a group's, above all at a low frequency.", "In a metal the axes are much less sure than their mean.", "Left out are defects, melting and other changes of phase, and any anharmonicity beyond the modes' shift with strain.", "A mean coefficient is over the directions, and at one temperature unless a range is named. The bulk moduli are Reuss's bound. Those at 0 and 300 K are the static lattice's at those temperatures' volumes, so they have only the softening that comes from swelling. The modes are grouped by frequency, and their Grüneisen parameters are weighted by heat capacity. Those, the thermal pressures and any compliances are at the volume of 0 K with zero-point motion, and the mean coefficient is the thermal pressure over three times the modulus there.", "Wavevectors q are in the reciprocal axes of the conventional cell.", "The values leave out spin–orbit coupling."], "caution": "Some of these results are doubtful; see the notes after them.", "values": {"mean_linear_expansion_at_300_K_1e-6_per_K": 13.7, "expansion_by_axis_at_300_K_1e-6_per_K": {"a": 21, "b": 23, "c": -2.5}, "thermal_pressure_by_axis_at_300_K_MPa_per_K": {"a": 5.0, "b": 5.6, "c": 4.1}, "compliances_at_0_K_per_TPa": {"S11": 6.04, "S22": 7.0, "S33": 6.86, "S12": -0.27, "S13": -1.93, "S23": -3.75}, "mean_linear_expansion_by_temperature_1e-6_per_K": {"100 K": 8.7, "200 K": 12.4, "300 K": 13.7, "400 K": 14.2, "500 K": 14.5, "700 K": 14.7, "1000 K": null, "1300 K": null}, "mean_linear_expansion_from_300_to_1000_K_1e-6_per_K": null, "fully_quasi_harmonic_expansion_at_300_K_1e-6_per_K": 15.2, "electrons_part_of_expansion_1e-6_per_K": 0.1, "mean_gruneisen_parameter_at_300_K": 2.18, "mean_frequency_by_third_of_the_modes_cm-1": {"lowest": 81, "middle": 192, "highest": 333}, "gruneisen_parameter_by_third_of_the_modes": {"lowest": 2.5, "middle": 2.1, "highest": 1.9}, "part_of_mean_expansion_by_third_of_the_modes_1e-6_per_K": {"lowest": 5.5, "middle": 4.6, "highest": 3.5}, "thermal_pressure_at_300_K_MPa_per_K": 5.1, "zero_point_swelling_percent_of_volume": 0.6, "volume_at_300_K_Å3_per_atom": 16.24, "density_at_300_K_g_per_cm3": 8.44, "static_bulk_modulus_GPa": 128, "bulk_modulus_at_0_K_GPa": 125, "bulk_modulus_at_300_K_GPa": 120, "heat_capacity_at_constant_pressure_at_300_K_J_per_K_mol_atoms": 23.5, "specific_heat_at_300_K_J_per_g_K": 0.285, "electrons_part_of_heat_capacity_J_per_K_mol_atoms": 0.2, "calculated_wavevectors": [{"at": "q = (1/2, 0, 0)", "percent_of_zone": 50.0, "modes_as_cm-1_and_gruneisen_parameter": [[32, 3.0], [32, 3.0], [37, 5.5], [37, 5.5], [70, 2.2], [70, 2.2], [78, 2.1], [78, 2.1], [86, 2.0], [86, 2.0], [118, 1.7], [118, 1.7], [153, 2.1], [153, 2.1], [183, 2.43], [183, 2.43], [183, 2.32], [183, 2.32], [199, 2.16], [199, 2.16], [220, 2.09], [220, 2.09], [231, 1.99], [231, 1.99], [291, 1.94], [291, 1.94], [297, 1.8], [297, 1.8], [332, 1.69], [332, 1.69], [332, 2.19], [332, 2.19], [346, 1.71], [346, 1.71], [371, 1.96], [371, 1.96]]}, {"at": "q = (1/2, 1/2, 0)", "percent_of_zone": 50.0, "modes_as_cm-1_and_gruneisen_parameter": [[66, 2.6], [66, 2.6], [66, 2.6], [66, 2.6], [99, 1.6], [99, 1.6], [99, 1.6], [99, 1.6], [108, 2.2], [108, 2.2], [108, 2.2], [108, 2.2], [151, 2.0], [151, 2.0], [151, 2.0], [151, 2.0], [191, 2.37], [191, 2.37], [191, 2.37], [191, 2.37], [227, 1.91], [227, 1.91], [227, 1.91], [227, 1.91], [293, 1.95], [293, 1.95], [293, 1.95], [293, 1.95], [338, 2.1], [338, 2.1], [338, 2.1], [338, 2.1], [382, 1.74], [382, 1.74], [382, 1.74], [382, 1.74]]}]}, "structure": {"cell": {"a": 6.526, "b": 4.087, "c": 7.199}, "sites": [["Mg", "4c", 0.0067, 0.25, 0.1824], ["Pt", "4c", 0.1755, 0.25, 0.5665], ["Si", "4c", 0.2988, 0.25, 0.8819]], "relaxed_in": "r²SCAN", "starting_structure": "a calculated one from the Materials Cloud three-dimensional crystals database, as copied in the data set Massive Atomic Diversity"}, "ground_state": {"method": "r²SCAN", "program": "dft", "energy_above_hull_meV_per_atom": 2, "magnetic_order": "none"}, "notes_on_the_results": {"notes": ["The wavevectors were chosen by the learned potentials PET-OMAD and PET-MAD, which give 19.8 and 13.0 × 10⁻⁶/K for the mean coefficient at 300 K, on structures that the potentials relaxed and DFT didn't. To judge by them, this set may miss the mean coefficient by 0.9 × 10⁻⁶/K, and an axis by 1.6.", "By 1000 K its length along an axis has changed by over 1.7%, beyond which this first-order theory isn't trusted. At face value, and if the crystal stays solid, its mean coefficients in 10⁻⁶/K are 14.9 at 1000 K, 15.0 at 1300 K and an average of 14.6 from 300 to 1000 K, none of which is counted as a result.", "No mode at these wavevectors has a negative Grüneisen parameter.", "In DFT the crystal has no imaginary mode at the wavevectors that were calculated for these numbers, near the volume that zero-point motion gives it. The electrons are smeared by 0.25 eV, which can hide an instability that comes from states near the Fermi level. The crystal is stable throughout the zone in the learned potentials PET-OMAD, PET-MAD and PET-OMat, on structures that the potentials relaxed and DFT didn't.", "A separate calculation of its harmonic spectrum, by frozen waves, found no imaginary mode at its own wavevectors."]}, "run_times": {"this_property": ["The learned potential PET-OMAD, relaxation, and quasi-harmonic phonons in supercells (12-atom unit cell): 1.9 min on 4 vCPUs (Intel Xeon).", "The learned potential PET-MAD, relaxation, and quasi-harmonic phonons in supercells (12-atom unit cell): 2.2 min on 4 vCPUs (Intel Xeon).", "The learned potential PET-OMat, relaxation, and quasi-harmonic phonons in supercells (12-atom unit cell): 1.9 min on 4 vCPUs (Intel Xeon).", "r²SCAN single point, 28 runs (12 atoms, 320 k-points): from 15 s to 60 s (585 eV cutoff) on 4 vCPUs, summing to 21 min.", "r²SCAN single point, 66 runs (24 atoms): from 12 s (72 k-points) to 42 s (80 k-points) on 16 vCPUs, summing to 22 min.", "Together these used 7.6 vCPU-hours."]}}